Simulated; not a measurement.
{"step": "NH2* + O* → NH* + OH*", "face": "ε-TaN(10-11)", "about": "Part of a network of reactions for the thermal atomic layer deposition of TaN on itself. The slab was cut from the crystal at rev-vdW-DF2's lattice (a = 5.210, c = 2.913 Å), and is 9.2 Å thick, with its lowest 58% of atoms held and N outermost. In rev-vdW-DF2 it had the lowest surface energy of 12 endings with the film's own formula, of 4 low-index faces that aren't polar, each in its smallest cell. In rev-vdW-DF2's tests of this slab with Cl, CO and an adatom, a finer k-mesh than the energies' moved an energy of adsorption by up to 0.02 eV (0.7%), a wider cell (where the site was the same) by 0.006 eV (0.3%), and more held layers by 0.03 eV (1.1%), where the percentages are of those energies' mean size. Vibrations are taken on a rigid slab, so by the reduced mass the stretch of a bond to one of its N, other than H's, can be a quarter or more too low. The film is taken to be this form of the crystal, though it may grow in another, or be amorphous.", "method": "Plane-wave PAW DFT in our DFT code. rev-vdW-DF2 made the structures and vibrations, from starts that learned potentials proposed, and r²SCAN+rVV10, optB88-vdW and RPBE are single points on those structures. optB88-vdW is close kin to rev-vdW-DF2, so their agreement shows little, and RPBE has no dispersion, so it binds large fragments too weakly. A star marks what is adsorbed. Each fragment is alone in its cell on a clean face, where a film that grows is crowded and rough. Energies are electronic, with no zero-point energy unless they say so. The slab is Ta48N48, with its lowest 56 atoms held, in a cell of 1.12 nm² by 25 Å, with a dipole correction. Its k-mesh is 2×2 shifted for structures and 3×3 shifted for energies, which are extrapolated from a Gaussian smearing of 0.2 eV. Each energy had a search for lower electronic states. rev-vdW-DF2's also tested for a magnet, and the other methods have spin only where it found one. Wavenumbers are with the slab held still, so by the reduced mass the stretch of a bond to one of its atoms is too low, by up to about half where that atom is much the lighter. Reactants and products are each at their lowest found, and apart, from runs that aren't among those timed here. Atoms count as bonded within 1.22 times the sum of their covalent radii plus 0.1 Å, and hollows of different stacking aren't told apart.", "search": "The learned potential PET-MAD began 18 scans and 40 guesses with the bonds half made, and refined the lowest, which it also tried at 24 other places. Another learned potential climbed from 32 copies of the lowest tops. DFT tried 1 of the lowest paths, and a lower one may exist. Moves between sites and conformers are taken to be faster than the step. One calculator jumped between all these structures, which is the likely cause of any warning on its trajectory's energy.", "known_errors": ["Against 15 barriers of small molecules on Ru, Rh, Ir and NiAl, derived from measurements (three are those of functionals that match molecular beams, one of them RPBE), the mean absolute error was 0.41 eV (46% of the mean size) in rev-vdW-DF2, 0.50 (55%) in r²SCAN+rVV10, 0.35 (39%) in optB88-vdW and 0.16 (18%) in RPBE. On average rev-vdW-DF2 put the 7 from the gas 0.56 eV (77%) too low, the 5 splittings on the surface 0.29 eV (31%) too low and the 3 recombinations 0.28 eV (22%) too high. In rev-vdW-DF2, 29 differences between them of over 0.2 eV (0.87 on average) were 58% off, and 86% had the right sign. So rev-vdW-DF2 missed our pass mark (0.2 eV and 25%, with differences under 50% off and 85% right in sign). RPBE met it. Trends between faces are barely tested. No measured case had a halogen, a precursor or a large ligand, or was on Mo or a silicide.", "A random 162 steps were searched again on PET-MAD alone, about three times as hard and from another seed. In rev-vdW-DF2 its top was over 0.1 eV lower (about 14% of a typical barrier) in 24, and that much higher in 11. Only 10 of the lower ones were converged saddles that lead to the products, and those were at most 0.5 eV lower.", "As a test of the program alone, VASP made r²SCAN+rVV10 single points on the same structures for 1099 steps of smaller fragments without spin. Its barriers differed from our DFT code's by a mean 0.004 eV (0.6% of their mean size), and by at most 0.03."], "outcome": "The top is a saddle that was converged on DFT's forces, with a negative curvature along its mode. DFT relaxations from its two sides gave the structures before and after it. Those could stop at 0.05 eV/Å, so either may be a shelf and no true minimum.", "top_above_the_reactants_eV": {"rev-vdW-DF2": 1.39, "r²SCAN+rVV10": 1.39, "optB88-vdW": 1.47, "RPBE": 1.55, "range": "0.16 eV, 11% of their mean size (0.08 eV without RPBE)"}, "reaction_energy_eV": {"rev-vdW-DF2": 0.46, "r²SCAN+rVV10": 0.48, "optB88-vdW": 0.49, "RPBE": 0.53, "range": "0.07 eV, 14% of their mean size (0.03 eV without RPBE)", "signs": "agree"}, "rates": {"about": "By transition-state theory, at kT/h over the highest in free energy of the top and the two sides, with no tunnelling, diffusion or count of equivalent paths. Where two fragments meet, a constant is per site, and is to be multiplied by both coverages. The adsorbate's atoms vibrate harmonically on a rigid slab, with imaginary modes and those under 50 cm⁻¹ raised to that, which understates the entropy of what is loosely bound.", "°C": [200, 300, 400], "forward": {"rev-vdW-DF2_zero_point_change_to_the_top_eV": -0.13, "rev-vdW-DF2_prefactor_over_the_top_at_300_°C_per_s": "4.4e+12", "log10_rate_constant_per_s": {"rev-vdW-DF2": [-0.8, 1.6, 3.3], "r²SCAN+rVV10": [-0.7, 1.6, 3.3], "optB88-vdW": [-1.6, 0.9, 2.7], "RPBE": [-2.4, 0.2, 2.1], "range": [1.7, 1.4, 1.2], "range_without_RPBE": [0.9, 0.7, 0.6]}}, "backward": {"rev-vdW-DF2_zero_point_change_to_the_top_eV": -0.09, "rev-vdW-DF2_prefactor_over_the_top_at_300_°C_per_s": "2.6e+12", "log10_rate_constant_per_s": {"rev-vdW-DF2": [3.5, 5.1, 6.2], "r²SCAN+rVV10": [3.8, 5.3, 6.3], "optB88-vdW": [3.0, 4.6, 5.8], "RPBE": [2.6, 4.3, 5.5], "range": [1.2, 1.0, 0.8], "range_without_RPBE": [0.8, 0.7, 0.5]}}}, "in_rev-vdW-DF2": {"apart": {"NH2*": "N to 2 Ta", "O*": "O to 2 Ta", "NH*": "N to 3 Ta", "OH*": "O to 2 Ta"}, "along_the_path": {"before": {"eV_against_the_top_on_the_structures_mesh": -0.26, "parting_N1–H3_Å": 1.04, "forming_H3–O4_Å": 1.73, "bonded": "N to 2 Ta; O to 2 Ta"}, "top": {"eV_against_the_top_on_the_structures_mesh": 0.0, "parting_N1–H3_Å": 1.33, "forming_H3–O4_Å": 1.17, "bonded": "N to 2 Ta; O to 2 Ta"}, "after": {"eV_against_the_top_on_the_structures_mesh": -0.07, "parting_N1–H3_Å": 1.74, "forming_H3–O4_Å": 1.01, "bonded": "N to 2 Ta; O to 2 Ta"}}, "at_the_top": {"bonds_to_the_slab_Å": {"N1–Ta(s)": [2.05, 2.18], "O4–Ta(s)": [2.12, 2.12]}, "own_bonds_Å": {"N1–H2": 1.02, "N1–H3": 1.33, "H3–O4": 1.17}, "bader_charge_e": -1.66, "bader_charges_e": {"N1": -1.38, "H2": 0.36, "H3": 0.55, "O4": -1.19}, "work_function_eV": {"clean": 4.28, "with_it": 4.31}, "d_band_centre_of_the_bonded_atoms_when_clean_eV": 0.9, "largest_move_of_a_slab_atom_Å": 0.18, "wavenumbers_cm-1": "934i 243 335 380 446 578 716 772 794 1271 1495 3391", "structure_Å": "N1 0.00 0.00 0.60; H2 0.71 0.12 1.34; H3 -0.80 -1.04 0.84; O4 -1.54 -1.93 0.62; Ta(s) 0.64 -1.04 -1.21; Ta(s) -0.69 1.59 -0.50; Ta(s) -2.92 -1.16 -0.78; Ta(s) -0.78 -3.56 -0.50"}}, "run_times": ["a search for a fragment's poses with the learned potential PET-MAD (99 atoms): 135 s on 16 vCPUs (AMD EPYC).", "a search for a step's saddles with the learned potential PET-MAD (100 atoms): 1,656 s on 16 vCPUs (AMD EPYC).", "rev-vdW-DF2 search for a saddle and its ends in our DFT code, with the learned potential PET-MAD choosing the steps (100 atoms): 419 s on 16 vCPUs (AMD EPYC).", "rev-vdW-DF2 relaxation of a slab in our DFT code (96 atoms): 72 s on 16 vCPUs (AMD EPYC).", "rev-vdW-DF2 single point on a slab in our DFT code, with a search for lower electronic states, 3 runs (96 to 100 atoms): 51 to 1,495 s each on 16 vCPUs (Intel Xeon).", "r²SCAN+rVV10 single point on a slab in our DFT code, with a search for lower electronic states, 2 runs (96 to 100 atoms): 273 to 514 s each on 16 vCPUs (AMD EPYC, Intel Xeon).", "optB88-vdW single point on a slab in our DFT code, with a search for lower electronic states, 2 runs (96 to 100 atoms): 78 to 168 s each on 16 vCPUs (AMD EPYC, Intel Xeon).", "RPBE single point on a slab in our DFT code, with a search for lower electronic states, 2 runs (96 to 100 atoms): 141 to 153 s each on 16 vCPUs (AMD EPYC, Intel Xeon).", "searches for saddles and their ends with a learned potential, and not DFT (100 atoms): 25 s on one shared H100.", "rev-vdW-DF2 force constants of an adsorbate by finite differences in our DFT code (100 atoms): 808 s on 16 vCPUs (Intel Xeon)."]}